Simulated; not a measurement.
{"material": "amorphous Hf₅₉Al₄₁ oxide", "nominal_atomic_percent": {"Al": 14.67, "Hf": 21.11, "O": 64.22}, "how_its_cells_were_made": "The learned potential PET-MAD-S 1.6 cooled 6 melts of about 100 atoms (starting temperature 4300 to 4500 K) at 94 to 98 K/ps, with its pressure corrected to DFT's, to 45% of their starting temperature, and then to 300 K in a few ps. VASP, in r²SCAN+rVV10 without spin, then relaxed each glass's atoms and volume at 0 K. Springs kept the hot anions from pairing. So fast a quench leaves more disorder than a real glass has, and the composition may really crystallise or unmix.", "cell": "Number 3 of 6. One cell's values scatter about the glass's.", "atoms_in_the_cell": {"Al": 16, "Hf": 21, "O": 66}, "structure": {"method": "A learned potential's quench, last relaxed in r²SCAN+rVV10 by our DFT code.", "cubic_cell_side_angstrom": 10.631, "positions_angstrom": {"Al": [[5.25, 2.9, 3.83], [1.0, 9.61, 9.89], [10.09, 2.37, 10.49], [6.91, 1.87, 6.36], [3.06, 4.93, 7.3], [0.1, 2.03, 3.1], [6.53, 9.5, 7.16], [3.6, 1.91, 6.32], [7.82, 2.45, 3.21], [1.7, 2.42, 8.51], [6.11, 4.86, 5.91], [10.02, 2.0, 5.9], [4.98, 1.3, 8.67], [8.93, 4.85, 4.76], [0.81, 9.29, 2.47], [9.7, 0.66, 8.08]], "Hf": [[7.77, 3.72, 8.71], [8.44, 10.2, 4.43], [5.43, 3.19, 0.37], [8.68, 7.26, 6.78], [5.34, 6.39, 8.76], [1.55, 7.31, 4.77], [5.58, 8.29, 4.49], [5.84, 0.09, 2.28], [4.08, 5.88, 3.03], [2.73, 5.03, 10.39], [7.06, 5.59, 1.76], [8.96, 10.57, 1.11], [1.14, 10.02, 6.37], [6.46, 9.13, 10.15], [1.29, 7.2, 7.95], [8.66, 6.89, 10.04], [1.2, 4.11, 4.97], [2.74, 1.32, 0.71], [2.91, 0.32, 3.81], [0.16, 5.67, 2.27], [3.35, 8.48, 0.47]], "O": [[0.94, 2.05, 4.8], [7.66, 8.44, 8.17], [1.38, 9.45, 4.38], [6.97, 3.66, 6.81], [3.88, 2.06, 4.48], [5.25, 4.7, 1.85], [2.75, 3.51, 6.25], [3.27, 3.36, 0.72], [2.07, 4.12, 8.65], [7.46, 5.8, 8.47], [1.45, 1.06, 2.43], [9.56, 3.65, 9.47], [4.01, 1.01, 2.23], [5.11, 4.55, 4.46], [9.92, 3.82, 5.83], [1.74, 5.8, 6.35], [9.23, 1.82, 4.22], [6.69, 6.91, 0.05], [0.37, 3.78, 3.03], [4.59, 1.36, 10.45], [0.8, 7.51, 2.79], [8.11, 4.3, 3.23], [2.18, 5.43, 3.69], [6.29, 2.51, 9.21], [5.25, 1.69, 6.91], [4.81, 4.84, 9.83], [3.23, 1.67, 8.19], [5.89, 10.35, 8.58], [9.06, 6.2, 1.29], [2.28, 8.42, 6.74], [7.77, 0.72, 2.74], [2.58, 9.36, 2.11], [3.66, 7.43, 4.32], [1.62, 7.95, 9.84], [7.27, 4.22, 0.25], [7.68, 5.79, 5.62], [3.09, 6.27, 8.59], [0.21, 9.74, 0.78], [9.8, 9.86, 2.96], [8.53, 1.85, 7.32], [0.96, 5.25, 0.56], [9.96, 6.78, 8.49], [4.72, 8.11, 9.5], [0.47, 1.7, 7.46], [8.5, 8.76, 0.03], [6.93, 9.25, 3.31], [10.35, 5.86, 4.43], [9.35, 0.87, 9.82], [1.15, 2.03, 10.17], [3.39, 6.55, 1.17], [9.85, 0.09, 6.05], [0.25, 9.85, 8.33], [5.62, 8.18, 6.47], [8.14, 8.44, 5.36], [6.99, 0.14, 0.52], [4.83, 5.39, 7.01], [5.97, 6.78, 3.12], [10.62, 7.84, 6.26], [4.67, 9.98, 3.98], [9.67, 1.96, 1.54], [6.11, 2.41, 2.27], [2.6, 10.26, 10.19], [7.08, 0.07, 5.99], [6.72, 2.35, 4.64], [2.77, 0.39, 5.92], [5.15, 9.18, 1.11]]}}, "density": {"method": "The volume that VASP's r²SCAN+rVV10 gave after the learned potential's quench.", "known_error": "It was 4% from the measured density (root mean square) in 45 oxide glasses and dense films.", "g_per_cm3": 7.24}, "thermal_conductivity": {"method": "Calculated by the harmonic theory of Allen and Feldman, in r²SCAN+rVV10 without spin, by our plane-wave PAW DFT code. That relaxed the cell's atoms again at its volume, to 0.003 eV/Å, and found its force constants by perturbation theory, at 500 eV and Γ. They were interpolated to 4×4×4 wavevectors, with the long-ranged forces of the Born charges. A mode's diffusivity sums its couplings to the others by the heat flux, and we gave that sum's delta function a Gaussian's standard deviation of 1.3 meV, which is four spacings of the lower half of the modes. The modes have Bose–Einstein statistics, and the structure is frozen at every temperature. Anharmonicity, the long free paths of sound waves, any electrons' heat and a film's interfaces are left out.", "known_error": "It usually reads low, and it failed its check on films. For about 55 bulk oxide glasses at room temperature, it gave a median 0.8 of the measured value, and 0.65 to 1.1 for eight in ten. About a quarter of those were measured as diffusivities, which we multiplied by our own heat capacities. For 19 oxide and nitride films the median was 0.8 too, but that range was 0.5 to 1.6, and it predicted the changes between one laboratory's films no better than assuming none. In–Zn and In–Ga–Zn oxides read 0.45 to 0.75, and no oxide of Hf or Zr could be checked. Other temperatures are nearly unchecked, and the cold values can be much lower still, as Si₃N₄'s was at 100 K.", "at_300_k_w_per_m_k": 0.847, "along_x_y_and_z_at_300_k_w_per_m_k": [0.841, 0.776, 0.924], "by_temperature_w_per_m_k": {"100 K": 0.36, "150 K": 0.527, "200 K": 0.664, "250 K": 0.769, "300 K": 0.847, "400 K": 0.948, "500 K": 1.01, "600 K": 1.04}}, "dielectric_response": {"method": "Perturbation theory in r²SCAN+rVV10 by our DFT code, on a shifted 2×2×2 mesh, with the ions' part from the harmonic modes at Γ. One soft mode can dominate that part in a cell.", "known_error": "These weren't themselves checked against measurements. In 356 oxide cells both constants were a median 2% above those of a method in VASP, whose static constant erred by about 25% against measured oxides. That one was 1.6 to 1.8 times too high for five of nine films with much La or Zr, and only 0.4 to 0.6 of the four highest measured constants, those of Nb₂O₅, SrTa₂O₆, LaLuO₃ and a bismuth borate.", "electronic_dielectric_constant": 3.78, "static_dielectric_constant": 15.0, "mean_born_charges_e": {"Al": 2.95, "Hf": 4.77, "O": -2.23}}, "run_times": ["r²SCAN+rVV10 relaxation, perturbation theory with a field and Allen–Feldman sums in our DFT code (103 atoms): 715 s on 16 vCPUs (AMD EPYC)."]}